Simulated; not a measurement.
{"formula": "Mn5Si3O12", "space_group": "I4_1/a", "property": "the elastic constants, and the bulk, shear and Young's moduli, in HSE06+D3", "method": {"name": "small strains in HSE06, starting from the crystal as relaxed in HSE06+D3", "program": "dft", "run_in": "HSE06+D3", "as_run": ["The DFT code strained the relaxed crystal in HSE06+D3. Its stresses aren't corrected for its coarse k-mesh, since we make no such correction for a magnetic insulator."], "in_general": "The crystal is relaxed in HSE06, with D3 dispersion if its ground state is in HSE06+D3 or has layers, chains or molecules, and strained slightly along each independent direction, in its magnetic order. Each cell's atoms are relaxed on a coarse k-mesh, and r²SCAN's change of stress on a fine one corrects for that, except in magnetic, correlated or nearly gapless insulators. The moduli are Hill's means at 0 K. The DFT code relaxes the crystal and each strained cell's atoms, and gives the stresses. Our own scripts combine them and fit the constants."}, "notes": ["The DFT code strained the relaxed crystal in HSE06+D3. Its stresses aren't corrected for its coarse k-mesh, since we make no such correction for a magnetic insulator."], "caution": "Some of these results are doubtful; see the notes after them.", "values": {"bulk_modulus_in_HSE06+D3_in_GPa": null, "shear_modulus_in_HSE06+D3_in_GPa": null, "Young's_modulus_in_HSE06+D3_in_GPa": null}, "structure": {"origin_choice": 2, "cell": {"a": 11.695, "c": 11.801}, "sites": [["Mn", "8c", 0, 0, 0], ["Mn", "8d", 0, 0, 0.5], ["Mn", "8e", 0, 0.25, 0.3719], ["Mn", "16f", 0.1261, 0.0017, 0.7512], ["Si", "4a", 0, 0.25, 0.125], ["Si", "4b", 0, 0.25, 0.625], ["Si", "16f", 0.1243, 0.4957, 0.7598], ["O", "16f", 0.0344, 0.0507, 0.3298], ["O", "16f", 0.0358, 0.4416, 0.8537], ["O", "16f", 0.0464, 0.152, 0.0386], ["O", "16f", 0.0527, 0.3438, 0.5353], ["O", "16f", 0.1481, 0.0409, 0.5449], ["O", "16f", 0.1674, 0.4681, 0.063]], "relaxed_in": "HSE06+D3", "starting_structure": "a measured one from the Crystallography Open Database"}, "notes_on_the_results": {"notes": ["Stiffness: a strain of about 1% moves atoms by up to 0.16 Å, too far for the stresses to be taken as linear in it, so there are no reliable elastic constants. The crystal is very soft along that motion, or unstable. Atoms of the site O4 move furthest, one of them roughly along [11−1], under the strain ε₃ = −1%, ε₄ = −1.5%, ε₆ = +1.5% (x along a and y in the plane of a and b).", "A linear fit to the stresses all the same gives, in GPa, C₁₁ = 254, C₁₂ = 133, C₁₃ = 137, C₃₃ = 188, C₄₄ = 42.3, C₆₆ = 62.3, C₁₆ = −4.4 (atoms relaxed under strains of about 1%, x along a and y in the plane of a and b). Hill's mean of those gives a bulk modulus of 166 GPa and a shear modulus of 47.4 GPa. These numbers may be far off, and don't count as results."], "on_the_method": {"caveats": ["D3's coefficients change steeply with this crystal's size, which may have given it a false cell, energy, modulus or magnetic order."]}}, "run_times": {"this_calculation": ["HSE06+D3 relaxation in a fixed cell for the elastic constants, 5 runs (80 atoms, 4 k-points, spin-polarised): from 2.6 min (2 steps) to 6.4 min (7 steps) on 32 vCPUs, summing to 21 min."]}}